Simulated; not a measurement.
{"formula": "Na2Zn3(SeO3)4", "space_group": "C2/c", "property": "relaxed structure and ground state", "method": {"name": "BEEF-vdW", "program": "VASP 6.6.1", "in_general": "The crystal is relaxed with density functional theory in VASP, a plane-wave PAW code, using BEEF-vdW, a nonlocal van der Waals functional that was trained on molecules, solids and surfaces, with spin. DFT starts from a learned potential's guess (PET-MAD or PET-OMat) where that lies near the starting structure, and from the starting structure too where the guess goes far. A few collinear magnetic orders are tried wherever a moment survives, and the relaxation keeps the starting symmetry unless such an order lowers it. All this is at 0 K, for perfectly ordered crystals, without zero-point energy, spin–orbit coupling or a Hubbard U. VASP gives the energies, forces and stresses, and our own optimiser moves the atoms and the cell, with the stress corrected for the finite cutoff."}, "values": {"volume_Å3_per_atom": 15.5, "density_g_per_cm3": 3.83, "formation_energy_eV_per_atom": -1.203, "band_gap_eV": 3.71, "least_direct_gap_eV": 3.72, "magnetic_order": "none"}, "structure": {"cell": {"a": 12.745, "b": 6.822, "c": 14.971, "beta": 89.93}, "sites": [["Na", "8f", 0.1277, 0.1342, 0.4669], ["Zn", "4e", 0, 0.2415, 0.25], ["Zn", "8f", 0.012, 0.306, 0.8695], ["Se", "8f", 0.1371, 0.3322, 0.0679], ["Se", "8f", 0.1774, 0.0938, 0.7335], ["O", "8f", 0.0336, 0.4138, 0.1417], ["O", "8f", 0.0617, 0.2114, 0.9886], ["O", "8f", 0.0964, 0.0938, 0.6405], ["O", "8f", 0.1342, 0.2989, 0.7896], ["O", "8f", 0.1247, 0.0995, 0.2963], ["O", "8f", 0.1779, 0.4584, 0.5201]], "relaxed_in": "BEEF-vdW", "starting_structure": "a measured one from the Crystallography Open Database", "before_relaxation": {"space_group": "C2/c", "cell": {"a": 12.141, "b": 6.731, "c": 14.552, "beta": 90.17}, "sites": [["Na", "8f", 0.1274, 0.1345, 0.463], ["Zn", "4e", 0, 0.2201, 0.25], ["Zn", "8f", 0.005, 0.3173, 0.8678], ["Se", "8f", 0.1392, 0.3296, 0.0681], ["Se", "8f", 0.1821, 0.1061, 0.7315], ["O", "8f", 0.0286, 0.393, 0.1397], ["O", "8f", 0.0703, 0.2133, 0.9828], ["O", "8f", 0.1, 0.0855, 0.6373], ["O", "8f", 0.1248, 0.3113, 0.7776], ["O", "8f", 0.1312, 0.0825, 0.2971], ["O", "8f", 0.1694, 0.4487, 0.5275]]}}, "measured": ["Measured at 293 K: a = 12.141 Å, b = 6.731 Å, c = 14.552 Å and β = 90.17° (Lü et al., Journal of Solid State Chemistry, 2016; COD 1560651). The relaxed volume is 9.5% larger. In the measured cell, the relaxed fractional coordinates put every atom within 0.23 Å of its measured place."], "notes_on_the_results": {"notes": ["Relaxed Na₂Zn₃(SeO₃)₄: space group C2/c, 42 atoms in the primitive cell, 15.50 Å³ per atom, 3.83 g/cm³", "Neighbours: Na has 6 O at 2.44 to 2.64 Å [NaO₆ octahedron, angles 68 to 114°]. Zn1 and Zn2 have 4 O at 1.96 to 2.05 Å [ZnO₄ tetrahedron, angles 93 to 122°]. Se1 and Se2 have 3 O at 1.68 to 1.81 Å [SeO₃ trigonal pyramid]. O1 has 1 Se at 1.81 Å and 2 Zn at 2.00 and 2.05 Å. O2 has 1 Se at 1.74 Å, 1 Zn at 2.00 Å (Se–O–Zn 129°) and 2 Na at 2.52 and 2.56 Å. O3 and O5 have 1 Se at 1.73 to 1.75 Å, 1 Zn at 1.99 to 2.01 Å (Se–O–Zn 118 to 119°) and 1 Na at 2.57 to 2.64 Å. O4 has 1 Se at 1.72 Å and 1 Zn at 1.96 Å (Se–O–Zn 125°). O6 has 1 Se at 1.68 Å and 2 Na at 2.44 and 2.56 Å. The shortest Na–Zn distance is 3.25 Å, Zn–Zn 3.57 Å and Na–Na 3.63 Å.", "Formation energy: −1.203 eV per atom, from bcc Na (space group Im-3m), hcp Zn (space group P6_3/mmc), trigonal Se (space group P3_121) and O₂ molecules.", "Magnetism: no moments survive from a start with parallel spins.", "Band gap (BEEF-vdW): 3.71 eV, indirect, from the zone-boundary point k = (1, 0, 0) to a point near k = (0.87, 0, −0.3). At their nearest, the two edges' k-points lie 0.14 Å⁻¹ apart. The least direct gap is 3.72 eV, at the zone-boundary point k = (1, 0, 0). Here k is in the reciprocal axes of the conventional cell."]}, "run_times": {"this_calculation": ["The learned potential PET-MAD, first guess at the structure, which DFT may not use (42 atoms): 13 s on 4 vCPUs (Intel Xeon).", "VASP, BEEF-vdW single point, 2 runs (42 atoms): 3.2 min (9 k-points, spin-polarised, light settings) and 6.9 min (30 k-points) on 32 vCPUs (AMD EPYC).", "The learned potential PET-OMat, finite-difference Hessian to precondition DFT's relaxation (42 atoms): 13 s on 4 vCPUs (Intel Xeon).", "VASP, BEEF-vdW relaxation (42 atoms, 9 k-points, 5 steps): 8.4 min on 32 vCPUs (AMD EPYC).", "VASP, BEEF-vdW single point with band energies (42 atoms, 16 k-points, bands at 70 k-points): 23 min on 32 vCPUs (AMD EPYC).", "Together these used 22 vCPU-hours."]}}